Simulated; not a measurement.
{"formula": "CaPdTe", "space_group": "P6_3/mmc", "property": "electric field gradients and quadrupole couplings", "method": {"name": "r²SCAN", "program": "our DFT code", "known_error": "In our tests on 74 crystals, 83 quadrupole couplings of various elements lay typically 10% from the measured ones, and within 25% four times in five, though small ones can be far off."}, "notes": ["The gradients are for atoms at rest. Vzz is the tensor's principal value of largest size. A coupling is the size of eQVzz/h, for the isotope's tabulated quadrupole moment Q (Stone, IAEA, INDC(NDS)-0833, 2021).", "Spin–orbit coupling is left out, which can move the gradients at and beside Te. In our tests it moved some heavy elements' by next to nothing, and Bi's in Bi₂Se₃ by over half.", "The gradient at Pd is what is left of large parts that cancel. In our repeats of gradients over 0.3 × 10²¹ V/m² that passed our other checks, our DFT code's and VASP's sizes differed by over a quarter at 3 of 36 sites of Pd and 12 of 55 of Pt."], "caution": "Some of these results are doubtful; see the notes after them.", "values": {"sites": {"Ca": {"Vzz_1e21_V_per_m2": 0.24, "asymmetry": 0.0, "Vzz_axis": "along c", "isotope": "43Ca", "quadrupole_coupling_size_MHz": 0.234, "highest_NQR_line_MHz": 0.05}, "Pd": {"Vzz_1e21_V_per_m2": 12.2, "asymmetry": 0.0, "isotope": "105Pd", "quadrupole_coupling_size_MHz": 195, "highest_NQR_line_MHz": 58.4}, "Te": {"Vzz_1e21_V_per_m2": -17.0, "asymmetry": 0.0}}}, "structure": {"cell": {"a": 4.58, "c": 7.959}, "sites": [["Ca", "2a", 0, 0, 0], ["Pd", "2c", "1/3", "2/3", 0.25], ["Te", "2d", "1/3", "2/3", 0.75]], "relaxed_in": "r²SCAN", "starting_structure": "a calculated one, made by putting other elements into a structure from the Materials Project or the Crystallography Open Database and relaxing it with the learned potential PET-OMat"}, "ground_state": {"method": "r²SCAN", "program": "our DFT code", "energy_above_hull_meV_per_atom": 79, "magnetic_order": "none"}, "notes_on_the_results": {"notes": ["At Pd and Te, a coarser mesh of k-points may change the gradient by up to a quarter, or by 0.04 × 10²¹ V/m² where it is small.", "The remaining notes are on the crystal's structure and ground state.", "The ground state's bands, in r²SCAN, touch or overlap only slightly, and that functional can close a real gap."]}, "run_times": {"this_property": ["Our DFT code, r²SCAN single point with electric field gradients (6 atoms, 3,564 k-points): 8 s on 16 vCPUs (AMD EPYC).", "Our DFT code, r²SCAN single point with electric field gradients (6 atoms, 1,568 k-points): 15 s on 4 vCPUs (AMD EPYC).", "Together these used 3.1 vCPU-minutes."]}}